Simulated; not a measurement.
{"formula": "Y4MgGa12", "space_group": "Im-3m", "property": "optical response and colour of a metal", "method": {"name": "r²SCAN", "program": "dft", "known_error": "In our tests on 21 metals, its reflectance near 633 nm missed the measured one by 4 percentage points in the median, but by 19 to 28 in copper, TiN and AuAl₂, and in an earlier test by 38 in VN."}, "notes": ["The spectrum is that of independent particles, without local fields or spin–orbit coupling. The free electrons' damping isn't calculated, but taken as 0.1 eV. The transitions between bands are smeared by 0.1 eV, and their lifetimes, which would smooth peaks and dips, are left out.", "A reflectance is a flat surface's at normal incidence, and the colour is that of its mirror reflection in daylight. They and ε are means over polarisations. The film is free-standing and has that mean ε, and the sunlight is AM1.5G. The sphere is far smaller than the wavelength, and a value for a range is a mean over photon energy. The dip is the lowest clear local minimum from 390 to 750 nm, and its place is only rough.", "The lowest plasmon is taken as the first energy at which ε₁ rises through zero with an ε₂ under 2, or under 5 if that zero is sharp. The strongest peak of energy loss can lie far higher. Over 8 eV ε₁ often grazes zero, so the plasmon can be many eV wide, and another zero could have counted. Its energy hasn't been tested against measurement."], "structure": {"cell": {"a": 8.706}, "sites": [["Y", "8c", 0.25, 0.25, 0.25], ["Mg", "2a", 0, 0, 0], ["Ga", "12d", 0.25, 0, 0.5], ["Ga", "12e", 0.316, 0, 0]], "relaxed_in": "r²SCAN", "starting_structure": "a calculated one from the Alexandria database"}, "values": {"unscreened_plasma_energy_of_free_electrons_eV": 4.3, "lowest_plasmon_eV": 13.99, "interband_onset_eV": null, "reflectance_percent": {"450 nm": 66, "550 nm": 69, "633 nm": 67, "650 nm": 65}, "permittivity_at_633_nm": {"ε1": -8.9, "ε2": 35}, "dip_in_reflectance": {"wavelength_nm": 690, "reflectance_percent": 63}, "interband_ε2": {"0.5 eV": 119, "0.75 eV": 64, "1 eV": 51, "1.25 eV": 50, "1.5 eV": 37, "2 eV": 34, "3 eV": 16, "5 eV": 6.5}, "plasmonic_quality_−ε1/ε2_at_633_nm": 0.26, "colour_CIELAB": {"L*": 86, "a*": 0, "b*": 1, "C*": 1}, "sunlight_absorbed_by_an_opaque_piece_percent": 30, "daylight_through_a_10_nm_film_percent": 14, "absorption_of_a_small_sphere_in_water_um2_per_um3": {"400 to 700 nm": 11, "700 to 1350 nm": 3.4}, "mean_interband_ε2_from_800_to_2500_nm": 58}, "ground_state": {"method": "r²SCAN", "program": "dft", "energy_above_hull_meV_per_atom": 46, "magnetic_order": "none"}, "notes_on_the_results": {"notes": ["With the transitions between bands, the lowest plasmon lies at 13.99 eV, where the mean ε₁ rises through zero and ε₂, with the free electrons' part, is 0.11.", "The mean ε₂ of the transitions between bands is already over 1 at 0.3 eV, the lowest energy that is looked at, so no onset is given. A clear window, in which it stays under 1 just above the plasmon, is looked for only where the plasmon lies under 5 eV.", "The absorption of a small sphere of it in water has no strong, clear peak between 0.5 and 5 eV, but rises to 81 μm² per μm³ by 5 eV. The sphere's plasmon needs ε₁ near −3.5 and a small ε₂."]}, "run_times": {"this_property": ["r²SCAN single point with independent-particle optics (17 atoms, 6×6×6 k-mesh, 221 bands, k·p interpolation between the k-points): 92 s on 4 vCPUs (AMD EPYC)."]}}